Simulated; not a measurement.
{"material": "amorphous SiO₂/largely crystalline HfO₂ with an oxide layer of 50% La and 50% Nb", "family": "dipole layers between amorphous silica and largely crystalline hafnia", "design": {"dopant": "La", "codopant": "Nb", "share": 50}, "added_cations_1e14_per_cm2": {"La": 3.63, "Nb": 3.63}, "method": "Learned potentials made this structure. NEP89 quenched the two films, and PET-MAD relaxed them, and then, with every mass set to 25 u, melted the middle of the stack at 5000 K, held it at 3200 K for 4.5 ps, cooled it to 1400 K in 9 ps and then to 100 K, and relaxed it. r²SCAN at 500 eV (PAW, Γ point, dipole correction) then relaxed it for up to 12 steps, towards 0.12 eV/Å. Atoms tagged 0 stayed where the potentials put them, and those tagged 2 moved as one body. The undoped stacks' and crystalline oxides' values were calculated beforehand in the DFT code, with the same PAW files. A threshold shift is the vacuum step of a blank, which is the same stack with a layer of HfO₂, less this stack's.", "check_against_measurements": "This method missed its check: for six elements, differences between mean shifts were 0.32 V off, where 0.25 was allowed and predicting no change gives 0.44. That supports a large change's direction, and not its size. The other quantities are unchecked. No measured shift was compared for Nb.", "limits": "There is no silicon channel, gate metal or fixed charge, and the layer was put at the interface by hand. The potentials have no explicit long-range electrostatics. PET-MAD's energies favour large dipoles more than r²SCAN's do, so it probably exaggerates differences between layers. The slab's free faces can set its gap. The melt's height is fixed by an assumed volume for each oxide, which the added thickness mostly repeats.", "note": "This is one small glass. Its step scatters from glass to glass by 0.6 to 1.2 V, depending on the layer, so only the mean of many is a prediction. A state's shares are as the DFT code divides it among the atoms, and another division would give other shares.", "zero_of_the_shifts": "The blank only adds HfO₂ to HfO₂, which should shift nothing, yet its vacuum step lies 0.26 ± 0.05 V from that of the stack with no layer, for an unknown cause. So the zero of these shifts is unsure by about that much, and those from the blank were mostly more negative than the measured ones.", "threshold_shift_of_all_cells_V": {"mean": -0.347, "standard_error": 0.067, "cells": 127, "mean_from_the_stack_with_no_layer": -0.077}, "r2SCAN": {"vacuum_step_hafnia_less_silica_eV": -2.139, "slab_gap_eV": 3.384, "highest_filled_state_shares": {"Si": 0.03, "O": 0.91, "Hf": 0.0, "Nb": 0.0, "La": 0.06}, "lowest_empty_state_shares": {"Si": 0.01, "O": 0.37, "Hf": 0.03, "Nb": 0.54, "La": 0.04}, "threshold_shift_V": 0.445, "largest_force_left_eV_per_angstrom": 0.096, "dopants": {"La": {"effective_coordination_number": 5.06, "oxygen_bond_angstrom": 2.416, "share_of_its_oxygens_on_Si": 0.5, "share_of_its_oxygens_on_Hf": 0.39}, "Nb": {"effective_coordination_number": 4.67, "oxygen_bond_angstrom": 1.908, "share_of_its_oxygens_on_Si": 0.31, "share_of_its_oxygens_on_Hf": 0.44}}, "Si_O_Si_bridges": 42, "oxygens_on_one_Si": 12, "O_O_bonds": 0}, "structure_from_the_learned_potentials": {"cell_angstrom": [10.5, 10.5, 30.0], "elements": "Si O O O O O Si O O O O O Si Si O Si O O O Si O O O Si O Si Si Si O O Si Si O Si Si Si O O O Si Si O Si O O Si O O O O O Si O Si O O O O Si O Si O Si O O O O O O O O O O O O O O O Hf Hf O O O O O Hf Hf Hf Hf O O O O O O O Hf O Hf Hf O Hf O Hf Hf O O O O O Hf O O O O O O Hf O O O Hf O O Hf Hf O Hf O O Hf O Hf Hf O Hf O O O O O O Hf Hf O O Nb La Nb O La O O La O O O O La O Nb O Nb O O O O O", "tags": "110111110011111110000100100001110110001000001000001010101010001011100111111222121221212111212211212222212221112112122112121111122212212211122211111111111111111111111111", "positions_angstrom": [[0.156, 0.484, 11.505], [1.715, 6.653, 13.18], [5.498, 1.942, 7.94], [5.32, 7.68, 11.96], [4.48, 7.554, 14.601], [3.565, 7.994, 9.974], [2.52, 6.866, 9.532], [5.628, 4.377, 16.468], [8.62, 5.064, 6.84], [3.021, 6.167, 8.146], [1.773, 0.24, 11.318], [6.242, 10.391, 15.741], [4.871, 8.583, 10.701], [6.879, 4.558, 13.314], [2.16, 3.974, 12.51], [9.038, 8.622, 12.386], [6.36, 6.016, 13.776], [2.45, 4.68, 5.937], [6.457, 4.384, 8.169], [3.416, 8.642, 6.401], [3.221, 0.674, 7.58], [8.188, 5.779, 9.458], [1.993, 8.897, 7.197], [6.089, 3.212, 7.118], [7.585, 2.374, 16.927], [8.752, 9.887, 7.462], [2.376, 6.126, 6.631], [6.188, 8.374, 7.952], [5.011, 3.895, 6.114], [3.702, 1.634, 10.033], [2.469, 5.557, 12.282], [3.314, 0.7, 11.306], [9.232, 0.253, 6.162], [8.733, 5.857, 11.004], [7.194, 3.86, 16.324], [0.744, 7.982, 7.724], [3.233, 3.182, 7.932], [9.786, 8.64, 7.634], [1.077, 7.555, 9.252], [7.53, 5.58, 7.956], [8.826, 3.444, 6.741], [0.48, 1.343, 7.78], [0.002, 1.269, 6.22], [3.533, 9.895, 5.371], [2.456, 5.794, 10.706], [3.462, 3.5, 6.333], [7.404, 2.807, 6.27], [4.726, 8.61, 7.334], [8.807, 0.345, 8.781], [3.287, 2.171, 5.426], [9.969, 7.894, 13.522], [3.953, 1.818, 8.481], [7.929, 4.744, 12.088], [2.821, 0.724, 5.974], [10.198, 5.303, 11.256], [9.991, 2.781, 5.813], [3.532, 1.622, 12.616], [9.069, 2.975, 8.283], [5.022, 6.837, 13.304], [6.768, 6.92, 7.534], [9.789, 1.638, 8.84], [0.836, 6.633, 6.793], [0.458, 6.841, 14.209], [7.237, 9.408, 7.288], [4.41, 10.018, 11.291], [10.316, 1.667, 10.361], [7.488, 3.802, 14.647], [3.229, 7.18, 5.72], [1.272, 0.677, 5.459], [8.414, 7.373, 11.519], [6.384, 8.935, 20.606], [6.043, 8.621, 9.566], [1.12, 5.441, 20.84], [9.082, 5.288, 20.902], [9.095, 1.96, 20.956], [10.157, 5.398, 24.58], [2.1, 5.404, 24.619], [7.668, 3.656, 22.811], [2.714, 2.067, 19.071], [0.952, 0.149, 24.2], [8.947, 0.215, 19.045], [10.194, 3.648, 22.623], [2.101, 8.898, 24.62], [1.096, 1.656, 20.234], [4.902, 5.41, 24.561], [10.307, 0.141, 20.544], [3.532, 8.903, 23.085], [10.479, 3.661, 20.515], [2.601, 5.43, 19.318], [3.824, 8.843, 20.917], [4.903, 1.91, 24.563], [1.18, 9.692, 17.944], [10.194, 7.15, 22.623], [4.943, 7.155, 22.603], [9.059, 8.875, 20.919], [3.852, 1.991, 20.931], [8.785, 5.406, 23.107], [3.96, 7.106, 18.988], [8.784, 1.906, 23.107], [0.952, 7.151, 24.202], [7.67, 7.158, 22.812], [6.193, 0.158, 24.195], [4.902, 8.908, 24.559], [2.65, 8.776, 19.099], [0.954, 3.65, 24.202], [2.414, 0.15, 22.802], [4.942, 3.653, 22.607], [3.568, 0.174, 19.17], [6.683, 3.727, 19.029], [3.865, 5.395, 20.954], [6.194, 3.657, 24.194], [1.369, 3.817, 19.002], [6.368, 1.764, 20.489], [7.342, 5.408, 24.624], [8.764, 8.829, 17.176], [2.416, 3.653, 22.805], [10.157, 8.906, 24.579], [7.932, 8.805, 19.119], [9.239, 3.574, 18.91], [2.104, 1.9, 24.619], [10.152, 1.229, 12.833], [6.194, 7.158, 24.192], [6.404, 5.484, 20.701], [1.425, 7.077, 18.905], [5.306, 7.18, 20.509], [7.868, 5.413, 19.171], [9.162, 7.09, 19.081], [3.534, 1.903, 23.088], [7.345, 1.909, 24.629], [7.666, 0.16, 22.813], [5.29, 3.663, 20.516], [7.342, 8.909, 24.625], [3.532, 5.405, 23.087], [5.138, 0.12, 20.518], [2.414, 7.153, 22.8], [8.784, 8.909, 23.106], [1.107, 9.028, 20.528], [6.371, 10.408, 18.593], [4.567, 1.826, 17.458], [4.941, 0.156, 22.606], [10.162, 1.9, 24.576], [10.192, 0.146, 22.62], [0.058, 7.164, 20.515], [7.845, 2.019, 19.048], [3.936, 3.722, 18.991], [6.627, 7.14, 18.711], [5.153, 0.07, 17.118], [0.123, 4.077, 16.566], [3.922, 3.24, 13.473], [5.683, 3.584, 12.801], [4.925, 6.839, 16.694], [4.019, 9.045, 17.231], [8.062, 9.61, 13.176], [8.468, 0.785, 14.68], [4.554, 2.402, 14.977], [2.219, 2.516, 17.081], [8.105, 5.02, 17.027], [0.819, 7.508, 15.679], [10.28, 3.611, 12.879], [10.4, 10.316, 15.458], [0.036, 8.999, 16.63], [9.989, 2.706, 15.124], [3.755, 3.505, 16.537], [9.976, 9.524, 11.357], [10.398, 5.37, 14.536], [4.028, 5.581, 12.823], [2.891, 4.112, 14.928], [3.122, 5.274, 17.186]]}, "structure_after_r2SCAN": {"cell_angstrom": [10.5, 10.5, 30.0], "elements": "Si O O O O O Si O O O O O Si Si O Si O O O Si O O O Si O Si Si Si O O Si Si O Si Si Si O O O Si Si O Si O O Si O O O O O Si O Si O O O O Si O Si O Si O O O O O O O O O O O O O O O Hf Hf O O O O O Hf Hf Hf Hf O O O O O O O Hf O Hf Hf O Hf O Hf Hf O O O O O Hf O O O O O O Hf O O O Hf O O Hf Hf O Hf O O Hf O Hf Hf O Hf O O O O O O Hf Hf O O Nb La Nb O La O O La O O O O La O Nb O Nb O O O O O", "tags": "110111110011111110000100100001110110001000001000001010101010001011100111111222121221212111212211212222212221112112122112121111122212212211122211111111111111111111111111", "positions_angstrom": [[0.257, 0.456, 11.438], [1.922, 6.691, 13.006], [5.498, 1.942, 7.94], [5.42, 7.61, 11.892], [4.575, 7.472, 14.491], [3.569, 7.972, 10.01], [2.529, 6.855, 9.522], [6.121, 4.334, 16.325], [8.62, 5.064, 6.84], [3.021, 6.167, 8.146], [1.859, 0.214, 11.225], [6.621, 10.369, 15.519], [4.903, 8.552, 10.688], [7.021, 4.504, 13.181], [2.227, 3.931, 12.476], [9.195, 8.601, 12.328], [6.442, 5.919, 13.734], [2.45, 4.68, 5.937], [6.457, 4.384, 8.169], [3.416, 8.642, 6.401], [3.221, 0.674, 7.58], [8.244, 5.798, 9.412], [1.993, 8.897, 7.197], [6.089, 3.212, 7.118], [8.05, 2.336, 16.731], [8.752, 9.887, 7.462], [2.376, 6.126, 6.631], [6.188, 8.374, 7.952], [5.011, 3.895, 6.114], [3.785, 1.628, 10.043], [2.57, 5.486, 12.171], [3.394, 0.673, 11.294], [9.232, 0.253, 6.162], [8.85, 5.867, 10.922], [7.679, 3.823, 16.117], [0.744, 7.982, 7.724], [3.233, 3.182, 7.932], [9.786, 8.64, 7.634], [1.088, 7.554, 9.254], [7.53, 5.58, 7.956], [8.826, 3.444, 6.741], [0.48, 1.343, 7.78], [0.002, 1.269, 6.22], [3.533, 9.895, 5.371], [2.53, 5.687, 10.6], [3.462, 3.5, 6.333], [7.404, 2.807, 6.27], [4.726, 8.61, 7.334], [8.807, 0.345, 8.781], [3.287, 2.171, 5.426], [10.171, 7.898, 13.447], [3.953, 1.818, 8.481], [8.032, 4.761, 11.952], [2.821, 0.724, 5.974], [10.313, 5.301, 11.153], [9.991, 2.781, 5.813], [3.586, 1.575, 12.624], [9.069, 2.975, 8.283], [5.11, 6.739, 13.202], [6.768, 6.92, 7.534], [9.789, 1.638, 8.84], [0.836, 6.633, 6.793], [0.688, 6.829, 14.06], [7.237, 9.408, 7.288], [4.474, 9.98, 11.307], [10.346, 1.67, 10.353], [7.821, 3.76, 14.42], [3.229, 7.18, 5.72], [1.272, 0.677, 5.459], [8.544, 7.366, 11.481], [7.017, 8.939, 20.397], [6.061, 8.617, 9.555], [1.736, 5.461, 20.633], [9.711, 5.326, 20.638], [9.714, 1.974, 20.722], [10.82, 5.4, 24.342], [2.763, 5.406, 24.382], [8.331, 3.658, 22.574], [3.314, 2.062, 18.886], [1.615, 0.151, 23.962], [9.521, 0.232, 18.826], [10.858, 3.65, 22.385], [2.764, 8.9, 24.382], [1.704, 1.645, 20.046], [5.565, 5.412, 24.324], [10.931, 0.122, 20.291], [4.196, 8.905, 22.847], [11.082, 3.666, 20.28], [3.204, 5.433, 19.123], [4.463, 8.833, 20.689], [5.566, 1.912, 24.325], [1.678, 9.689, 17.831], [10.857, 7.152, 22.386], [5.606, 7.157, 22.365], [9.678, 8.871, 20.671], [4.487, 1.997, 20.708], [9.448, 5.408, 22.87], [4.562, 7.091, 18.776], [9.448, 1.908, 22.869], [1.616, 7.153, 23.964], [8.333, 7.16, 22.574], [6.856, 0.16, 23.957], [5.565, 8.91, 24.321], [3.239, 8.767, 18.892], [1.617, 3.652, 23.964], [3.077, 0.152, 22.564], [5.605, 3.655, 22.369], [4.156, 0.161, 18.971], [7.303, 3.744, 18.822], [4.506, 5.387, 20.733], [6.858, 3.659, 23.957], [1.996, 3.806, 18.844], [6.982, 1.756, 20.237], [8.005, 5.41, 24.386], [9.234, 8.997, 16.882], [3.08, 3.655, 22.567], [10.82, 8.908, 24.341], [8.508, 8.826, 18.874], [9.854, 3.587, 18.654], [2.767, 1.902, 24.382], [10.314, 1.17, 12.799], [6.858, 7.16, 23.954], [7.038, 5.502, 20.461], [2.024, 7.076, 18.689], [5.933, 7.185, 20.269], [8.469, 5.439, 18.907], [9.78, 7.136, 18.771], [4.197, 1.905, 22.85], [8.008, 1.911, 24.392], [8.33, 0.162, 22.575], [5.907, 3.673, 20.277], [8.005, 8.911, 24.388], [4.196, 5.407, 22.849], [5.761, 0.112, 20.278], [3.077, 7.155, 22.562], [9.448, 8.911, 22.868], [1.729, 9.012, 20.36], [6.897, 10.353, 18.352], [5.077, 1.817, 17.288], [5.604, 0.158, 22.368], [10.825, 1.902, 24.338], [10.856, 0.148, 22.383], [0.655, 7.167, 20.264], [8.457, 2.041, 18.824], [4.538, 3.732, 18.762], [7.226, 7.156, 18.476], [5.606, 0.05, 16.94], [0.729, 4.076, 16.327], [4.071, 3.235, 13.344], [5.834, 3.548, 12.638], [5.424, 6.817, 16.454], [4.482, 9.015, 17.043], [8.253, 9.577, 13.158], [8.914, 0.606, 14.726], [4.898, 2.435, 14.811], [2.734, 2.476, 16.93], [8.609, 4.989, 16.78], [1.157, 7.409, 15.536], [10.31, 3.573, 12.764], [11.06, 10.236, 15.248], [0.569, 8.981, 16.477], [10.344, 2.695, 15.046], [4.252, 3.49, 16.375], [10.077, 9.505, 11.262], [10.639, 5.349, 14.347], [4.148, 5.478, 12.68], [3.178, 4.113, 14.844], [3.647, 5.287, 17.0]]}, "run_times": ["melt and quench of 2 cells with the learned potential PET-MAD, 64 runs (168 atoms): 2,417 to 5,120 s each on 4 vCPUs (AMD EPYC, Intel Xeon).", "r²SCAN relaxation, 127 runs (168 atoms): 125 to 1,059 s each on 16 vCPUs (AMD EPYC, Intel Xeon).", "HSE06 single point, 4 runs (168 atoms): 414 to 1,059 s each on 16 vCPUs (AMD EPYC, Intel Xeon)."]}